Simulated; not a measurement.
{"formula": "Li2ZnCl4", "space_group": "Fd-3m", "property": "orbital make-up of the electronic states", "method": {"name": "r²SCAN, with Löwdin's projections of the states", "program": "our DFT code", "known_error": "In our tests on 61 crystals, our DFT code and VASP agreed within 0.05 eV on a centre and 1 point on a share nine times in ten, but another choice of orbitals often changes a share by 10 to 60% of itself, and typically moves a centre by 0.1 eV, or by 0.3 for an early metal's d and 0.7 for a metal's p."}, "notes": ["Our DFT code projects the states on free atoms' orbitals, made orthogonal by Löwdin's method, and our own script averages over energy, so counts and shares are approximate.", "A shell's centre is the mean energy of the middle 80% of its filled states, over all its element's atoms, and its marks are the means around their 10% and 90% points. Its count includes its share of the bonds, so a formally empty shell has one too.", "In our tests against measurement (in arXiv:1505.05245 and arXiv:2007.11150), r²SCAN put the d states of Zn and Cd 1.6 to 3.2 eV too high.", "Energies are from the valence-band top, and states are counted down to −17 eV. A shell may have gaps between its marks, so its centre is a mean and needn't be a level. Weight in a distant band can pull a mark far out, and the centre too.", "The shares of the highest filled and the lowest empty state are means over any states that are degenerate with them. Those within 0.3 eV can differ, since a flatter band nearby can outweigh that state.", "The remaining notes are on the crystal's structure and ground state.", "The gap of a halide in r²SCAN is typically 25 to 35% too narrow, by our tests."], "caution": "Some of these results are doubtful; see the notes after them.", "values": {"filled_shells": {"Zn 3d": {"electrons_per_atom": 10.0, "centre_eV": -4.91, "lower_mark_eV": -5.1, "upper_mark_eV": -3.6}, "Cl 3p": {"electrons_per_atom": 5.7, "centre_eV": -1.37, "lower_mark_eV": -3.4, "upper_mark_eV": -0.3}}, "shares_within_0.3_eV_of_the_valence_band_top_percent": {"Cl 3p": 97, "Zn 3d": 3, "the rest": 1}, "shares_within_0.3_eV_of_the_conduction_band_bottom_percent": {"Cl 3p": 14, "the rest": 86}, "shares_of_the_highest_filled_state_percent": {"Cl 3p": 96, "Zn 3d": 4, "the rest": 1}, "shares_of_the_lowest_empty_state_percent": {"Cl 3p": 11, "the rest": 89}}, "structure": {"origin_choice": 2, "cell": {"a": 10.318}, "sites": [["Li", "16c", 0, 0, 0], ["Zn", "8b", 0.375, 0.375, 0.375], ["Cl", "32e", 0.247, 0.247, 0.247]], "relaxed_in": "r²SCAN", "starting_structure": "a measured one from the Crystallography Open Database"}, "ground_state": {"method": "r²SCAN", "program": "our DFT code", "energy_above_hull_meV_per_atom": 0, "magnetic_order": "none"}, "notes_on_the_results": {"notes": ["The rest of the states lies in shells that aren't named, such as most elements' outer s, or in no orbital, as between the atoms. At the conduction-band bottom it is so large that the named shells are a poor description. Most metals' empty p shells aren't projected on, so their neighbours' counts and shares take in part of that weight."]}, "run_times": {"this_property": ["Our DFT code, r²SCAN single point with density of states (14 atoms, 5×5×5 k-mesh, 10×10×10 k-mesh for the density of states): 8 s on 16 vCPUs (AMD EPYC)."]}}